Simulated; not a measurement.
{"formula": "SrMgZnAl2", "space_group": "Imm2", "property": "relaxed structure and formation energy", "method": {"name": "r²SCAN", "program": "dft", "known_error": "On alloys and other crystals with few anions or none in our tests, it missed measured formation enthalpies by 0.05 eV per atom and volumes by 1.5% on average. Its competing phases and elements may have used any of our builds. Put on one zero, their energies agreed within 0.13 meV per atom in nine of ten, but about one magnetic run in fifty ended in another state."}, "notes": ["A learned potential took the relaxation's first steps, and DFT finished it. No distortion of lower symmetry was looked for, except any that an order of spins or orbitals brings, so the crystal may be unstable against one.", "The hull is built from a list of measured and predicted phases of these elements, in the same method. Most of those were relaxed by a learned potential and then loosely by DFT, which in a few left the potential's cell as it was.", "The states at the Fermi level are averaged over about 0.1 eV.", "A label such as Al1 counts that element's sites, in the structure's order.", "Our list of phases has no other structure of this formula, so none was compared."], "values": {"formation_energy_eV_per_atom": -0.245, "energy_above_hull_meV_per_atom": 15, "cohesive_energy_eV_per_atom": 2.68, "band_gap_eV": 0.0, "states_at_fermi_level_per_eV_per_atom": 0.35, "unenhanced_sommerfeld_coefficient_mJ_per_K2_per_mol_of_atoms": 0.83, "density_g_per_cm3": 3.38, "volume_Å3_per_atom": 22.75, "magnetic_order": "none", "dimensions_of_bonding": 3, "is_polar": true, "nearest_neighbours_Å": {"Zn–Al": 2.56, "Mg–Zn": 2.7, "Sr–Zn": 3.39}, "neighbours": {"Sr": "4 Zn at 3.39 Å, 8 Al (4 at 3.39, 2 at 3.60 and 2 at 3.69 Å) and 4 Mg (2 at 3.62 and 2 at 3.67 Å)", "Mg": "2 Zn at 2.70 Å, 6 Al (2 at 2.78 and 4 at 3.14 Å) and 4 Sr (2 at 3.62 and 2 at 3.67 Å) [distorted cuboctahedron]", "Zn": "3 Al (1 at 2.56 and 2 at 2.74 Å), 2 Mg at 2.70 Å and 4 Sr at 3.39 Å", "Al1": "1 Zn at 2.56 Å, 2 Al at 2.74 Å, 2 Mg at 2.78 Å and 4 Sr at 3.39 Å", "Al2": "2 Zn at 2.74 Å, 2 Al at 2.74 Å, 4 Mg at 3.14 Å and 4 Sr (2 at 3.60 and 2 at 3.69 Å) [distorted cuboctahedron]"}, "lowest_mixture_of_other_formulas": [{"formula": "SrZnAl3", "space_group": "I4mm", "share_of_atoms": 0.5, "formation_energy_eV_per_atom": -0.316, "structure_is_by_analogy": true}, {"formula": "SrZn2Al2", "space_group": "I4/mmm", "share_of_atoms": 0.25, "formation_energy_eV_per_atom": -0.329, "structure_is_by_analogy": true}, {"formula": "Sr6Mg23", "space_group": "Fm-3m", "share_of_atoms": 0.233, "formation_energy_eV_per_atom": -0.082, "structure_is_from": "the Materials Project"}, {"formula": "Sr2Mg17", "space_group": "P6_3/mmc", "share_of_atoms": 0.017, "formation_energy_eV_per_atom": -0.053, "structure_is_from": "the Materials Project"}], "energy_above_that_mixture_meV_per_atom": 15}, "structure": {"cell": {"a": 4.398, "b": 4.477, "c": 11.551}, "sites": [["Sr", "2a", 0, 0, 0], ["Mg", "2b", 0, 0.5, 0.246], ["Zn", "2a", 0, 0, 0.61], ["Al", "2a", 0, 0, 0.3885], ["Al", "2b", 0, 0.5, 0.7465]], "relaxed_in": "r²SCAN", "before_relaxation": {"source": "a calculated one from the Alexandria database", "space_group": "Imm2", "cell": {"a": 4.397, "b": 4.516, "c": 11.613}, "sites": [["Sr", "2a", 0, 0, 0], ["Mg", "2b", 0, 0.5, 0.2479], ["Zn", "2a", 0, 0, 0.6098], ["Al", "2a", 0, 0, 0.3878], ["Al", "2b", 0, 0.5, 0.7468]]}}, "notes_on_the_results": {"notes": ["The formation energy is relative to fcc Sr (ferromagnetic in r²SCAN, unlike the real metal; the moments lower that metal by about 8 meV per Sr atom), hcp Mg, hcp Zn and fcc Al.", "No moments survive from a start with parallel spins."]}, "run_times": {"relaxation_and_ground_state": ["The learned potential PET-MAD, first guess at the structure, which DFT may not use (5 atoms): 10 s on 4 vCPUs (AMD EPYC).", "r²SCAN single point, 4 runs (5 atoms): from 6 s (256 k-points, light settings) to 15 s (864 k-points) on 4 vCPUs (AMD EPYC), summing to 41 s.", "r²SCAN relaxation (5 atoms, 432 k-points, 5 steps): 17 s on 4 vCPUs (AMD EPYC).", "r²SCAN single point with band energies (5 atoms, 392 k-points, bands at 306 k-points): 19 s on 4 vCPUs (AMD EPYC).", "Together these used 5.8 vCPU-minutes."]}}